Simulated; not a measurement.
{"series": "Responses to fields and strains: Wurtzites with 8 La on cation sites, in a cell of 48 formula units, as a film at +3% strain", "what_changes": "the host", "about": "These values are gathered from the members' own records, and the series may have further members that aren't given here. A pair of members is compared in the methods that have both. The methods disagree on it if two put it in opposite orders, each by more than any stated margin, and it's otherwise too close to tell if one is within that margin. Signs are counted likewise. A percentage is null where the mean size is within the margin. Agreement between methods doesn't show that they're right.", "quantities": [{"quantity": "the wurtzite phase's static permittivity along c", "methods_and_checks": [{"for": ["AlN", "Al0.75Sc0.25N", "Al0.67Sc0.33N"], "about": "DFT, for one domain at 0 K, from structures that the learned potential PET-MAD proposed. Each functional has its own relaxations. Against measurements, the static permittivity of stress-free cells in r²SCAN+rVV10 had errors of −35 to +15% (9 values) in AlN and its alloys."}, {"for": ["GaN"], "about": "DFT, for one domain at 0 K, from structures that the learned potential PET-MAD proposed. Each functional has its own relaxations. Against measurements, the static permittivity of stress-free cells in r²SCAN+rVV10 had errors of +0 to +1% (2 values) in GaN."}], "members": [{"member": "AlN", "r²SCAN+rVV10": 13.62, "r²SCAN": 13.68, "PBEsol": 14.74, "LDA": 14.38}, {"member": "GaN", "r²SCAN+rVV10": 14.84, "r²SCAN": 14.98, "PBEsol": 16.01, "LDA": 15.4}, {"member": "Al0.75Sc0.25N", "r²SCAN+rVV10": 17.34, "r²SCAN": 17.42, "PBEsol": 19.05, "LDA": 18.99}, {"member": "Al0.67Sc0.33N", "r²SCAN+rVV10": 18.43, "r²SCAN": 18.55, "PBEsol": 19.99, "LDA": 19.59}], "agreement": {"margin": 0.05, "all methods": {"on_each_member's_sign": {"agree": 4, "disagree": 0}, "on_each_pair's_order": {"agree": 6, "disagree": 0}}, "r²SCAN against r²SCAN+rVV10": {"on_each_member's_sign": {"agree": 4, "disagree": 0}, "on_each_pair's_order": {"agree": 6, "disagree": 0}, "mean_difference": 0.1, "mean_absolute_difference_as_percent_of_the_mean_size": 0.6, "mean_absolute_difference_in_changes_between_members_as_percent_of_their_mean_size": 1.7}, "PBEsol against r²SCAN+rVV10": {"on_each_member's_sign": {"agree": 4, "disagree": 0}, "on_each_pair's_order": {"agree": 6, "disagree": 0}, "mean_difference": 1.39, "mean_absolute_difference_as_percent_of_the_mean_size": 8.7, "mean_absolute_difference_in_changes_between_members_as_percent_of_their_mean_size": 12.8}, "LDA against r²SCAN+rVV10": {"on_each_member's_sign": {"agree": 4, "disagree": 0}, "on_each_pair's_order": {"agree": 6, "disagree": 0}, "mean_difference": 1.03, "mean_absolute_difference_as_percent_of_the_mean_size": 6.4, "mean_absolute_difference_in_changes_between_members_as_percent_of_their_mean_size": 21.7}}}, {"quantity": "the wurtzite phase's e33, in C/m²", "methods_and_checks": [{"for": ["AlN", "Al0.75Sc0.25N", "Al0.67Sc0.33N"], "about": "DFT, for one domain at 0 K, from structures that the learned potential PET-MAD proposed. Each functional has its own relaxations. Against measurements, the constants e of stress-free cells in r²SCAN+rVV10 had errors of −13 to +24% (14 values) in AlN and its alloys."}, {"for": ["GaN"], "about": "DFT, for one domain at 0 K, from structures that the learned potential PET-MAD proposed. Each functional has its own relaxations. This quantity wasn't checked against measurements in GaN."}], "members": [{"member": "AlN", "r²SCAN+rVV10": 1.69, "r²SCAN": 1.63, "PBEsol": 1.89, "LDA": 1.94}, {"member": "GaN", "r²SCAN+rVV10": 1.27, "r²SCAN": 1.21, "PBEsol": 1.35, "LDA": 1.39}, {"member": "Al0.75Sc0.25N", "r²SCAN+rVV10": 2.59, "r²SCAN": 2.49, "PBEsol": 2.97, "LDA": 3.17}, {"member": "Al0.67Sc0.33N", "r²SCAN+rVV10": 2.64, "r²SCAN": 2.55, "PBEsol": 2.9, "LDA": 3.01}], "agreement": {"margin": 0.015, "all methods": {"on_each_member's_sign": {"agree": 4, "disagree": 0}, "on_each_pair's_order": {"agree": 5, "disagree": 1}}, "r²SCAN against r²SCAN+rVV10": {"on_each_member's_sign": {"agree": 4, "disagree": 0}, "on_each_pair's_order": {"agree": 6, "disagree": 0}, "mean_difference": -0.0775, "mean_absolute_difference_as_percent_of_the_mean_size": 3.8, "mean_absolute_difference_in_changes_between_members_as_percent_of_their_mean_size": 3.0}, "PBEsol against r²SCAN+rVV10": {"on_each_member's_sign": {"agree": 4, "disagree": 0}, "on_each_pair's_order": {"agree": 5, "disagree": 1}, "mean_difference": 0.23, "mean_absolute_difference_as_percent_of_the_mean_size": 11.2, "mean_absolute_difference_in_changes_between_members_as_percent_of_their_mean_size": 19.2}, "LDA against r²SCAN+rVV10": {"on_each_member's_sign": {"agree": 4, "disagree": 0}, "on_each_pair's_order": {"agree": 5, "disagree": 1}, "mean_difference": 0.33, "mean_absolute_difference_as_percent_of_the_mean_size": 16.1, "mean_absolute_difference_in_changes_between_members_as_percent_of_their_mean_size": 29.9}}}, {"quantity": "the wurtzite phase's d33 with its plane clamped, in pm/V", "methods_and_checks": [{"for": ["AlN", "Al0.75Sc0.25N", "Al0.67Sc0.33N"], "about": "DFT, for one domain at 0 K, from structures that the learned potential PET-MAD proposed. Each functional has its own relaxations. Against measurements, the constants d of stress-free cells in r²SCAN+rVV10 had errors of −22 to +28% (9 values) in AlN and its alloys."}, {"for": ["GaN"], "about": "DFT, for one domain at 0 K, from structures that the learned potential PET-MAD proposed. Each functional has its own relaxations. This quantity wasn't checked against measurements in GaN."}], "members": [{"member": "AlN", "r²SCAN+rVV10": 6.41, "r²SCAN": 6.2, "PBEsol": 7.96, "LDA": 7.78}, {"member": "GaN", "r²SCAN+rVV10": 4.85, "r²SCAN": 4.69, "PBEsol": 5.52, "LDA": 5.31}, {"member": "Al0.75Sc0.25N", "r²SCAN+rVV10": 14.71, "r²SCAN": 13.97, "PBEsol": 19.89, "LDA": 20.81}, {"member": "Al0.67Sc0.33N", "r²SCAN+rVV10": 15.69, "r²SCAN": 15.04, "PBEsol": 19.58, "LDA": 19.74}], "agreement": {"margin": 0.05, "all methods": {"on_each_member's_sign": {"agree": 4, "disagree": 0}, "on_each_pair's_order": {"agree": 5, "disagree": 1}}, "r²SCAN against r²SCAN+rVV10": {"on_each_member's_sign": {"agree": 4, "disagree": 0}, "on_each_pair's_order": {"agree": 6, "disagree": 0}, "mean_difference": -0.44, "mean_absolute_difference_as_percent_of_the_mean_size": 4.2, "mean_absolute_difference_in_changes_between_members_as_percent_of_their_mean_size": 5.3}, "PBEsol against r²SCAN+rVV10": {"on_each_member's_sign": {"agree": 4, "disagree": 0}, "on_each_pair's_order": {"agree": 5, "disagree": 1}, "mean_difference": 2.82, "mean_absolute_difference_as_percent_of_the_mean_size": 27.1, "mean_absolute_difference_in_changes_between_members_as_percent_of_their_mean_size": 38.9}, "LDA against r²SCAN+rVV10": {"on_each_member's_sign": {"agree": 4, "disagree": 0}, "on_each_pair's_order": {"agree": 5, "disagree": 1}, "mean_difference": 2.99, "mean_absolute_difference_as_percent_of_the_mean_size": 28.8, "mean_absolute_difference_in_changes_between_members_as_percent_of_their_mean_size": 48.0}}}, {"quantity": "the wurtzite phase's thickness coupling kt², in %", "methods_and_checks": [{"for": ["AlN", "Al0.75Sc0.25N", "Al0.67Sc0.33N"], "about": "DFT, for one domain at 0 K, from structures that the learned potential PET-MAD proposed. Each functional has its own relaxations. Against measurements, the coupling of stress-free cells in r²SCAN+rVV10 had errors of −4 to +94% (7 values) in AlN and its alloys."}, {"for": ["GaN"], "about": "DFT, for one domain at 0 K, from structures that the learned potential PET-MAD proposed. Each functional has its own relaxations. This quantity wasn't checked against measurements in GaN."}], "members": [{"member": "AlN", "r²SCAN+rVV10": 8.2, "r²SCAN": 7.7, "PBEsol": 10.3, "LDA": 10.6}, {"member": "GaN", "r²SCAN+rVV10": 4.5, "r²SCAN": 4.1, "PBEsol": 5.0, "LDA": 5.1}, {"member": "Al0.75Sc0.25N", "r²SCAN+rVV10": 19.9, "r²SCAN": 18.4, "PBEsol": 26.0, "LDA": 28.2}, {"member": "Al0.67Sc0.33N", "r²SCAN+rVV10": 20.2, "r²SCAN": 18.9, "PBEsol": 24.3, "LDA": 25.5}], "agreement": {"margin": 0.15, "all methods": {"on_each_member's_sign": {"agree": 4, "disagree": 0}, "on_each_pair's_order": {"agree": 5, "disagree": 1}}, "r²SCAN against r²SCAN+rVV10": {"on_each_member's_sign": {"agree": 4, "disagree": 0}, "on_each_pair's_order": {"agree": 6, "disagree": 0}, "mean_difference": -0.925, "mean_absolute_difference_as_percent_of_the_mean_size": 7.0, "mean_absolute_difference_in_changes_between_members_as_percent_of_their_mean_size": 7.0}, "PBEsol against r²SCAN+rVV10": {"on_each_member's_sign": {"agree": 4, "disagree": 0}, "on_each_pair's_order": {"agree": 5, "disagree": 1}, "mean_difference": 3.2, "mean_absolute_difference_as_percent_of_the_mean_size": 24.2, "mean_absolute_difference_in_changes_between_members_as_percent_of_their_mean_size": 32.0}, "LDA against r²SCAN+rVV10": {"on_each_member's_sign": {"agree": 4, "disagree": 0}, "on_each_pair's_order": {"agree": 5, "disagree": 1}, "mean_difference": 4.15, "mean_absolute_difference_as_percent_of_the_mean_size": 31.4, "mean_absolute_difference_in_changes_between_members_as_percent_of_their_mean_size": 44.2}}}, {"quantity": "the wurtzite phase's C33, in GPa", "methods_and_checks": [{"for": ["AlN", "Al0.75Sc0.25N", "Al0.67Sc0.33N"], "about": "DFT, for one domain at 0 K, from structures that the learned potential PET-MAD proposed. Each functional has its own relaxations. Against measurements, the stiffness of stress-free cells in r²SCAN+rVV10 had errors of −16 to +14% (19 values) in AlN and its alloys."}, {"for": ["GaN"], "about": "DFT, for one domain at 0 K, from structures that the learned potential PET-MAD proposed. Each functional has its own relaxations. Against measurements, the stiffness of stress-free cells in r²SCAN+rVV10 had errors of −2 to +5% (5 values) in GaN."}], "members": [{"member": "AlN", "r²SCAN+rVV10": 263.0, "r²SCAN": 263.0, "PBEsol": 237.0, "LDA": 249.0}, {"member": "GaN", "r²SCAN+rVV10": 262.0, "r²SCAN": 258.0, "PBEsol": 244.0, "LDA": 261.0}, {"member": "Al0.75Sc0.25N", "r²SCAN+rVV10": 176.0, "r²SCAN": 178.0, "PBEsol": 149.0, "LDA": 152.0}, {"member": "Al0.67Sc0.33N", "r²SCAN+rVV10": 168.0, "r²SCAN": 170.0, "PBEsol": 148.0, "LDA": 153.0}], "agreement": {"margin": 1.5, "all methods": {"on_each_member's_sign": {"agree": 4, "disagree": 0}, "on_each_pair's_order": {"agree": 4, "disagree": 1, "too_close_to_tell": 1}}, "r²SCAN against r²SCAN+rVV10": {"on_each_member's_sign": {"agree": 4, "disagree": 0}, "on_each_pair's_order": {"agree": 5, "disagree": 0, "too_close_to_tell": 1}, "mean_difference": 0.0, "mean_absolute_difference_as_percent_of_the_mean_size": 0.9, "mean_absolute_difference_in_changes_between_members_as_percent_of_their_mean_size": 5.4}, "PBEsol against r²SCAN+rVV10": {"on_each_member's_sign": {"agree": 4, "disagree": 0}, "on_each_pair's_order": {"agree": 4, "disagree": 0, "too_close_to_tell": 2}, "mean_difference": -22.8, "mean_absolute_difference_as_percent_of_the_mean_size": 10.5, "mean_absolute_difference_in_changes_between_members_as_percent_of_their_mean_size": 8.9}, "LDA against r²SCAN+rVV10": {"on_each_member's_sign": {"agree": 4, "disagree": 0}, "on_each_pair's_order": {"agree": 4, "disagree": 0, "too_close_to_tell": 2}, "mean_difference": -13.5, "mean_absolute_difference_as_percent_of_the_mean_size": 6.2, "mean_absolute_difference_in_changes_between_members_as_percent_of_their_mean_size": 18.9}}}]}